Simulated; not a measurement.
{"material": "Mo(110) on W₂C(111) (ζ-Fe₂N structure)", "family": "metal films on conducting carbides and nitrides", "design": {"metal": "Mo(110)", "substrate": "W2C(111)"}, "interface": "Mo(110) on W₂C(111) (ζ-Fe₂N structure)", "metal_structure": "bcc", "model": "A clean film on a clean face, at 0 K. It is strained to a common cell with at least six of its atoms to a layer, and never to a smaller one or a multiple of that, even where the two lattices match, so it usually meets the face at many different sites. The work of adhesion is the work to part them, or twice the metal's surface energy if that is less. The contact angle follows from it by the Young–Dupré equation.", "method": "r²SCAN+rVV10 with PAW at 450 eV, in the DFT code. The learned potential PET-MAD searched for the face's reconstruction and the film's placing, and DFT relaxed the lowest that it found, with the ceramic's lower half held and the film's outer layers rigid. There is no dipole correction. Each material's crystal and surface energy, and an insulator's band edges, were calculated once beforehand, and aren't among this design's timed runs.", "check_against_measurements": {"summary": "The work of adhesion was compared with published wetting, mostly read at second hand (Samsonov 1980, Xiao 1996, Nicholas 1998, Frage 2002, and others). Nearly all is of liquid drops, whose works were divided by 0.78, the median ratio of the liquids' measured tensions to the calculated surface energies. Only six pairs on these crystals were scored, too few for a verdict. Changes between Ag, Cu, Co and Ni on TiN were 0.89 J/m² off, against 1.68 for predicting none. The one change of substrate was 2.7 J/m² off, against a single doubtful angle for Co on ZrN, so the least change is supported only for a change of metal. On TiN and TiC, Ag, Cu, Co and Sn came out 0.5 to 1.2 J/m² too high. Pairs that reacted in the laboratory or were disputed were left out, though some are allowed here, such as Co on TiC. The angle was not scored, and the height is unchecked. Those six are all on the rock salt structure. Two that were found later, Cu on Mo₂C and Ag on Ti₂SnC, were missed by 0.1 and 0.2 J/m². The second was calculated to wet fully, so its value is just twice silver's surface energy. The other structures are unchecked, as are films of Sb, Bi and compounds.", "properties": {"work of adhesion": {"bar": "missed, with an error in a change of 1.30 J/m² where at most 0.45 was allowed, on 4 independent changes where 8 were needed", "least_change_taken_as_resolved": "1.5 J/m²"}}}, "work_of_adhesion_J_per_m2": 4.64, "work_to_part_J_per_m2": 4.64, "work_to_part_before_sides_relax_J_per_m2": 6.05, "work_to_part_by_PET_MAD_J_per_m2": 4.15, "contact_angle_degrees": 68, "metal_surface_energy_J_per_m2": 3.37, "ceramic_surface_energy_mean_of_both_faces_J_per_m2": 3.06, "first_layer_above_highest_ceramic_atom_angstrom": 1.64, "first_layer_to_nearest_ceramic_atom": {"Mo–W": {"least_angstrom": 2.47, "mean_angstrom": 2.74}, "Mo–C": {"least_angstrom": 2.15, "mean_angstrom": 2.79}}, "in_the_top_angstrom_of_a_cell_of_the_bare_face": "3 W and 3 C", "area_angstrom2": 49.1, "film_principal_strains": [0.0282, -0.0244], "angle_as_laid_between_film_shortest_in_plane_bond_and_face_shortest_repeat_degrees": 21.4, "k_mesh": [4, 4, 1], "crystals": ["W₂C is indexed in Pbcn, with a = 4.710 Å, b = 6.064 Å, c = 5.195 Å, as DFT relaxed it. It started from the Materials Project's entry mp-2034, which PET-MAD relaxed first."], "structure_relaxed_by_PET_MAD": {"cell_angstrom": [[7.013, 0.0, 0.0], [-3.164, 6.997, 0.0], [0.0, 0.0, 27.515]], "elements": ["W", "W", "C", "C", "W", "W", "C", "C", "W", "W", "W", "W", "W", "W", "C", "C", "W", "W", "C", "C", "W", "W", "W", "W", "W", "W", "C", "C", "W", "W", "C", "C", "W", "W", "W", "W", "Mo", "Mo", "Mo", "Mo", "Mo", "Mo", "Mo", "Mo", "Mo", "Mo", "Mo", "Mo", "Mo", "Mo", "Mo", "Mo", "Mo", "Mo", "Mo", "Mo", "Mo", "Mo", "Mo", "Mo", "Mo", "Mo", "Mo", "Mo"], "positions_angstrom": [[0.336, 6.706, 5.623], [2.642, 4.711, 5.773], [2.204, 1.266, 5.622], [0.563, 4.571, 5.5], [-1.43, 4.457, 6.158], [0.819, 2.601, 6.373], [4.114, 6.001, 6.308], [5.733, 2.38, 6.342], [3.662, 2.369, 6.717], [5.795, 0.372, 6.924], [1.677, 0.063, 7.44], [0.806, 5.139, 7.73], [3.631, 4.931, 8.267], [-1.152, 3.022, 8.517], [3.779, 2.855, 8.732], [2.195, 6.405, 8.719], [1.697, 2.727, 8.983], [3.946, 0.824, 9.302], [0.277, 4.201, 9.532], [1.859, 0.703, 9.532], [-0.222, 0.566, 9.726], [-1.195, 5.626, 10.014], [1.757, 5.349, 10.548], [3.917, 3.53, 10.732], [-0.199, 3.218, 11.282], [2.007, 1.237, 11.565], [-0.096, 1.06, 11.689], [-0.026, 3.944, 13.503], [4.833, 0.968, 11.998], [3.967, 6.091, 12.592], [3.414, 2.409, 12.538], [1.869, 5.994, 12.677], [-0.218, 5.854, 12.628], [2.037, 3.927, 12.968], [4.928, 3.588, 13.305], [0.139, 1.797, 13.581], [3.495, 4.432, 15.406], [6.082, 5.374, 15.227], [4.254, 7.311, 15.524], [2.173, 9.283, 15.563], [1.733, 6.424, 14.837], [6.818, 8.473, 14.462], [7.989, 3.414, 15.493], [3.203, 2.861, 17.556], [5.772, 3.91, 17.592], [3.902, 5.874, 17.582], [1.975, 7.853, 17.588], [8.319, 4.932, 17.516], [6.507, 6.903, 17.471], [4.544, 8.894, 17.625], [3.566, 4.391, 19.793], [6.12, 5.39, 19.793], [4.214, 7.39, 19.793], [2.308, 9.389, 19.793], [1.66, 6.39, 19.793], [6.767, 8.389, 19.793], [8.025, 3.391, 19.793], [3.242, 2.892, 22.015], [5.796, 3.891, 22.015], [3.89, 5.89, 22.015], [1.984, 7.889, 22.015], [8.349, 4.891, 22.015], [6.443, 6.89, 22.015], [4.538, 8.889, 22.015]]}, "structure_relaxed_by_DFT": {"cell_angstrom": [[7.013, 0.0, 0.0], [-3.164, 6.997, 0.0], [0.0, 0.0, 27.515]], "elements": ["W", "W", "C", "C", "W", "W", "C", "C", "W", "W", "W", "W", "W", "W", "C", "C", "W", "W", "C", "C", "W", "W", "W", "W", "W", "W", "C", "C", "W", "W", "C", "C", "W", "W", "W", "W", "Mo", "Mo", "Mo", "Mo", "Mo", "Mo", "Mo", "Mo", "Mo", "Mo", "Mo", "Mo", "Mo", "Mo", "Mo", "Mo", "Mo", "Mo", "Mo", "Mo", "Mo", "Mo", "Mo", "Mo", "Mo", "Mo", "Mo", "Mo"], "positions_angstrom": [[0.336, 6.706, 5.623], [2.642, 4.711, 5.773], [2.204, 1.266, 5.622], [0.563, 4.571, 5.5], [-1.43, 4.457, 6.158], [0.819, 2.601, 6.373], [4.114, 6.001, 6.308], [5.733, 2.38, 6.342], [3.662, 2.369, 6.717], [5.795, 0.372, 6.924], [1.677, 0.063, 7.44], [0.806, 5.139, 7.73], [3.631, 4.931, 8.267], [-1.152, 3.022, 8.517], [3.779, 2.855, 8.732], [2.195, 6.405, 8.719], [1.697, 2.727, 8.983], [3.946, 0.824, 9.302], [0.277, 4.201, 9.532], [1.859, 0.703, 9.532], [-0.225, 0.583, 9.706], [-1.188, 5.625, 10.058], [1.762, 5.347, 10.536], [3.942, 3.553, 10.719], [-0.175, 3.219, 11.28], [2.006, 1.244, 11.546], [-0.098, 1.068, 11.67], [-0.023, 3.942, 13.538], [4.834, 0.98, 11.959], [3.944, 6.075, 12.492], [3.41, 2.396, 12.544], [1.859, 6.014, 12.673], [-0.227, 5.854, 12.612], [2.032, 3.935, 12.948], [4.929, 3.594, 13.281], [0.17, 1.787, 13.571], [3.459, 4.412, 15.395], [6.079, 5.353, 15.228], [4.217, 7.262, 15.509], [2.138, 9.255, 15.523], [1.74, 6.374, 14.889], [6.797, 8.449, 14.425], [7.983, 3.362, 15.488], [3.195, 2.827, 17.537], [5.769, 3.86, 17.556], [3.883, 5.83, 17.573], [1.963, 7.81, 17.565], [8.305, 4.898, 17.516], [6.481, 6.866, 17.452], [4.536, 8.843, 17.606], [3.556, 4.358, 19.758], [6.11, 5.358, 19.758], [4.204, 7.357, 19.758], [2.298, 9.356, 19.758], [1.65, 6.358, 19.758], [6.757, 8.357, 19.758], [8.015, 3.359, 19.758], [3.232, 2.859, 21.981], [5.786, 3.859, 21.981], [3.88, 5.858, 21.981], [1.974, 7.857, 21.981], [8.339, 4.858, 21.981], [6.434, 6.857, 21.981], [4.528, 8.856, 21.981]]}, "run_times": ["search of a film's placings with PET-MAD (64 atoms): 63 s on 16 vCPUs (AMD EPYC).", "r²SCAN+rVV10 relaxation of a slab, 5 runs (28 to 64 atoms): 36 to 1,221 s each on 16 vCPUs (AMD EPYC, Intel Xeon)."]}